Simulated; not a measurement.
{"formula": "Tb2Co2Al", "space_group": "Immm", "property": "magnetic moments under pressure", "method": {"name": "r²SCAN, from cells of slightly less and more volume with the shape and atoms relaxed, at 0 K", "program": "our DFT code", "known_error": "In our tests of r²SCAN on three strongly magnetic metals, the net moment's fall with pressure was within 12% of the measured one in two of them, but three times too small in YFe₂, and in 29 crystals whose d ln m/d ln V was 1 or more, another meta-GGA found no magnetic order in half, and typically differed by a factor of two in the rest; none of those tests used our PAW files with 4f in the core."}, "notes": ["The remaining notes are on the crystal's structure and ground state.", "Tb is calculated as trivalent, with its 4f electrons held in the core, so their moment and levels are left out. Its PAW file is pslibrary's, regenerated with an added f projector that was set by agreement with VASP.", "r²SCAN puts the magnetic metals Cr, Fe and Co too low in energy beside many of their compounds, so one that has been made can seem unstable, most of all where that element is among its competing phases.", "r²SCAN can give a metal moments that are too large, or that the real one lacks, and can choose the wrong order."], "caution": "The crystal's structure or ground state is in some doubt; see the notes after the results.", "values": {"log_moment_slope_with_log_volume": 3.42, "hydrostatic_bulk_modulus_GPa": 79.6}, "structure": {"cell": {"a": 4.12, "b": 5.332, "c": 8.542}, "sites": [["Tb", "4i", 0, 0, 0.2951], ["Co", "4g", 0, 0.2876, 0], ["Al", "2b", 0, 0.5, 0.5]], "relaxed_in": "r²SCAN", "starting_structure": "a calculated one from the Materials Project"}, "ground_state": {"method": "r²SCAN", "program": "our DFT code", "energy_above_hull_meV_per_atom": 12, "magnetic_order_without_4f_moments": "antiferromagnetic"}, "notes_on_the_results": {"notes": ["With 2% less and more volume (steps of 0.02 in ln V), and the shape and atoms relaxed, in the same magnetic order, the pressure changes by +1.69 and −1.50 GPa, which is a bulk modulus of 79.6 GPa. Each 1% of volume changes a by 0.11%, b by 0.26% and c by 0.63%.", "The integral of the spin density's size, which is 0.68 μB per atom, changes by −6.89% when squeezed and by +6.79% when stretched, so d ln m/d ln V is 3.42.", "The remaining notes are on the crystal's structure and ground state.", "In its magnetic order, a distortion strains the crystal by up to 0.4% and shifts atoms by up to 0.02 Å, which is averaged out in the structure that is given."]}, "run_times": {"this_property": ["Our DFT code, r²SCAN relaxation in a fixed cell, 9 runs (10 atoms, 486 k-points, spin-polarised): from 42 s (2 steps) to 80 s (4 steps) on 16 vCPUs (AMD EPYC), summing to 9.1 min."]}}